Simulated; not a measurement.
{"formula": "Ti4Ru5Sn", "space_group": "P4/mmm", "property": "orbital make-up of the electronic states", "method": {"name": "r²SCAN, with Löwdin's projections of the states", "program": "our DFT code", "known_error": "In our tests on 61 crystals, our DFT code and VASP agreed within 0.05 eV on a centre and 1 point on a share nine times in ten, but another choice of orbitals often changes a share by 10 to 60% of itself, and typically moves a centre by 0.1 eV, or by 0.3 for an early metal's d and 0.7 for a metal's p."}, "notes": ["Our DFT code projects the states on free atoms' orbitals, made orthogonal by Löwdin's method, and our own script averages over energy, so counts and shares are approximate.", "A shell's centre is the mean energy of the middle 80% of its filled states, over all its element's atoms, and its marks are the means around their 10% and 90% points. Its count includes its share of the bonds, so a formally empty shell has one too.", "Energies are from the Fermi level, and states are counted down to −12 eV, or −17 for Ti 3d, Sn 5s and Sn 5p. A shell may have gaps between its marks, so its centre is a mean and needn't be a level. Weight in a distant band can pull a mark far out, and the centre too.", "Densities of states are of both spins, and are converged to about 5%, except beside narrow peaks and in dips. Those at the Fermi level are averaged over about 0.1 eV, so beside a steep edge they take in its tail.", "The rest of the states lies in shells that aren't named, such as most elements' outer s, or in no orbital, as between the atoms. Most metals' empty p shells aren't projected on, so their neighbours' counts and shares take in part of that weight.", "These states are calculated without spin–orbit coupling, which would split Sn 5p."], "structure": {"cell": {"a": 3.093, "c": 15.459}, "sites": [["Ti", "2g", 0, 0, 0.0985], ["Ti", "2g", 0, 0, 0.2962], ["Ru", "1c", 0.5, 0.5, 0], ["Ru", "2h", 0.5, 0.5, 0.1971], ["Ru", "2h", 0.5, 0.5, 0.3926], ["Sn", "1b", 0, 0, 0.5]], "relaxed_in": "r²SCAN", "starting_structure": "a calculated one from the Alexandria database"}, "values": {"filled_shells": {"Ti 3d": {"electrons_per_atom": 2.7, "centre_eV": -2.77, "lower_mark_eV": -4.5, "upper_mark_eV": -1.0}, "Ru 4d": {"electrons_per_atom": 7.4, "centre_eV": -2.99, "lower_mark_eV": -4.7, "upper_mark_eV": -1.5}, "Sn 5s": {"electrons_per_atom": 1.2, "centre_eV": -9.31, "lower_mark_eV": -11.5, "upper_mark_eV": -4.7}, "Sn 5p": {"electrons_per_atom": 2.6, "centre_eV": -4.87, "lower_mark_eV": -8.4, "upper_mark_eV": -1.7}}, "states_at_the_fermi_level_per_eV_per_atom": 0.15, "mean_states_per_eV_per_atom_in_ranges_from_the_fermi_level": {"−1.5 to 0 eV": 0.48, "−0.3 to 0 eV": 0.16, "0 to 0.3 eV": 0.17, "0 to 1.5 eV": 1.18}, "shares_at_the_fermi_level_percent": {"Ti 3d": 52, "Ru 4d": 29, "Sn 5p": 2, "the rest": 17}, "states_at_the_fermi_level_per_eV_per_atom_of_its_element": {"Ti 3d": 0.19, "Ru 4d": 0.085, "Sn 5s": 0.005, "Sn 5p": 0.034}}, "ground_state": {"method": "r²SCAN", "program": "our DFT code", "energy_above_hull_meV_per_atom": 56, "magnetic_order": "none"}, "notes_on_the_results": {"notes": ["Within 1.5 eV of the Fermi level the density of states, per eV and atom and averaged over about 0.1 eV, is highest (2.03) at +1.20 eV. Within 1.5 eV of the Fermi level it is lowest (0.14) at −0.05 eV."]}, "run_times": {"this_property": ["Our DFT code, r²SCAN single point with density of states (10 atoms, 363 k-points, 2,205-point k-mesh for the density of states): 21 s on 16 vCPUs (AMD EPYC)."]}}